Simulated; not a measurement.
{"formula": "LaPdScTe3", "space_group": "P2_1/m", "property": "Seebeck coefficient against doping and temperature", "of": {"carriers": "holes"}, "method": {"name": "Boltzmann equation at a constant relaxation time, on r²SCAN's bands with spin–orbit coupling and without rVV10", "program": "The DFT code and BoltzTraP2 26.3.1", "known_error": "In our tests on six undoped semimetals at 300 K, it had the wrong sign in four, and missed the measured coefficients by 9 to 177 μV/K. In later tests with the DFT code on ScAs and WSi₂, whose bands overlap by over 1 eV, it had the right signs, and missed their small coefficients by up to 7 μV/K. Our only test on a doped crystal whose bands overlap by over 0.1 eV in r²SCAN was Cu₃SbSe₄, which is really a semiconductor, and there it missed measured coefficients by up to 340 μV/K. Our checks add no k-points between the lines that a note describes, so a value can occasionally be off by several times what they show, above all where many bands cross near an edge, as in a supercell."}, "notes": ["Each mass is that of one parabolic band with as many holes and the same conductivity or Seebeck coefficient. Those are of the holes alone, and count the undoped crystal's own among them. The Seebeck mass is null where no such band was found.", "The values without an axis are for grains of all orientations side by side. In so low a symmetry the axes are the conductivity's principal ones, which are found anew at each doping and temperature.", "While one sign of carrier conducts, the coefficient depends on how the relaxation time changes with energy, and not on its length. The second set of values has scattering in proportion to the density of states, which in doped crystals missed measurements by more, nearly always falling short, and sometimes had the wrong sign. Among undoped semimetals it had the measured sign in CoSi, NbP, NbAs, TaAs and ScAs, but on r²SCAN's bands not in Fe₂VAl.", "Doping only moves the Fermi level in the static crystal's bands, which is crude at 10²¹ per cm³. Phonon drag and polarons are left out, and whether the crystal can be so doped or so heated isn't calculated."], "caution": "Some of these results are doubtful; see the notes after them.", "values": {"net_doping_per_cm3": [1e+18, 1e+19, 1e+20, 1e+21], "seebeck_coefficient_microvolt_per_K": {"300 K": [-2, 0, 18, -1], "600 K": [-10, -8, 17, 17], "900 K": [-25, -23, -1, 39]}, "seebeck_coefficient_with_scattering_by_density_of_states_microvolt_per_K": {"300 K": [-20, -19, -1, -40], "600 K": [-23, -21, -7, -43], "900 K": [-25, -24, -18, -35]}, "seebeck_coefficient_by_axis_microvolt_per_K": {"best conducting": {"300 K": [19, 22, 40, -6], "600 K": [17, 20, 45, 9], "900 K": [-1, 2, 25, 32]}, "second": {"300 K": [-33, -32, -13, 6], "600 K": [-52, -50, -26, 24], "900 K": [-65, -63, -44, 39]}, "third": {"300 K": [9, 8, 2, 17], "600 K": [8, 8, 4, 67], "900 K": [5, 6, 9, 100]}}, "conductivity_over_relaxation_time_1e18_per_ohm_m_s": {"300 K": [8.3, 8.3, 8.7, 19], "600 K": [9.9, 9.9, 10, 19], "900 K": [12, 12, 12, 19]}, "conductivity_over_relaxation_time_by_axis_1e18_per_ohm_m_s": {"best conducting": {"300 K": [12, 12, 15, 38], "600 K": [15, 15, 17, 36], "900 K": [19, 19, 20, 35]}, "second": {"300 K": [9.6, 9.4, 8.1, 18], "600 K": [11, 11, 10, 17], "900 K": [14, 14, 13, 16]}, "third": {"300 K": [3.2, 3.3, 3.4, 2.7], "600 K": [3.2, 3.2, 3.2, 3.5], "900 K": [3.2, 3.2, 3.2, 4.3]}}, "undoped_seebeck_coefficient_microvolt_per_K": {"300 K": -2, "600 K": -11, "900 K": -25}, "undoped_seebeck_coefficient_with_scattering_by_density_of_states_microvolt_per_K": {"300 K": -20, "600 K": -23, "900 K": -25}, "undoped_seebeck_coefficient_by_axis_microvolt_per_K": {"best conducting": {"300 K": 19, "600 K": 17, "900 K": -1}, "second": {"300 K": -33, "600 K": -52, "900 K": -65}, "third": {"300 K": 9, "600 K": 8, "900 K": 5}}, "undoped_conductivity_over_relaxation_time_1e18_per_ohm_m_s": {"300 K": 8.3, "600 K": 9.9, "900 K": 12}, "undoped_conductivity_over_relaxation_time_by_axis_1e18_per_ohm_m_s": {"best conducting": {"300 K": 12, "600 K": 15, "900 K": 19}, "second": {"300 K": 9.6, "600 K": 12, "900 K": 14}, "third": {"300 K": 3.2, "600 K": 3.2, "900 K": 3.2}}, "undoped_carriers_of_each_sign_per_cm3": {"300 K": 6.9e+19, "600 K": 9.6e+19, "900 K": 1.4e+20}, "fermi_level_below_the_valence_band_top_eV": {"300 K": [0.1, 0.1, 0.15, 0.43], "600 K": [0.09, 0.1, 0.14, 0.41], "900 K": [0.09, 0.09, 0.13, 0.39]}, "conductivity_mass_in_electron_masses": {"300 K": [0.51, 0.51, 0.57, 1.4], "600 K": [0.61, 0.61, 0.66, 1.5], "900 K": [0.75, 0.76, 0.8, 1.6]}, "seebeck_mass_in_electron_masses": {"300 K": [0.59, 0.59, 0.63, null], "600 K": [0.6, 0.6, 0.6, 0.3], "900 K": [0.59, 0.59, 0.58, 0.52]}, "highest_power_factor_over_relaxation_time_1e10_W_per_m_K2_s": {"300 K": 1.4, "600 K": 2.2, "900 K": 2.8}, "doping_at_that_power_factor_per_cm3": {"300 K": 3e+20, "600 K": 4e+20, "900 K": 1e+21}, "seebeck_coefficient_at_that_power_factor_microvolt_per_K": {"300 K": 34, "600 K": 41, "900 K": 39}, "overlap_of_these_bands_eV": 0.19}, "structure": {"cell": {"a": 7.898, "b": 4.207, "c": 10.084, "beta": 104.04}, "sites": [["La", "2e", 0.2209, 0.25, 0.2963], ["Pd", "2e", 0.0835, 0.25, 0.5949], ["Sc", "2e", 0.6898, 0.25, 0.1757], ["Te", "2e", 0.0723, 0.25, 0.8588], ["Te", "2e", 0.579, 0.25, 0.8651], ["Te", "2e", 0.7138, 0.25, 0.459]], "relaxed_in": "r²SCAN+rVV10", "starting_structure": "a calculated one from the Alexandria database"}, "ground_state": {"method": "r²SCAN+rVV10", "program": "dft", "energy_above_hull_meV_per_atom": 7, "magnetic_order": "none"}, "notes_on_the_results": {"notes": ["The undoped crystal's own electrons and holes change the coefficient by 10 μV/K or more up to 10²⁰ per cm³ at 300 K, up to 10²⁰ at 600 K and up to 10²⁰ at 900 K, and the second set's often at heavier doping and lower temperature too. Those values, of which some even have their sign reversed, hang on the overlap, and on giving electrons and holes the same relaxation time. r²SCAN can close a real gap.", "The bands have an overlap of 0.19 eV, against an overlap of 0.18 eV without spin–orbit coupling. A narrow gap or an overlap can change much with the method, and these results with it. r²SCAN puts empty f bands too low and filled ones too high, so these results would be unreliable if the narrow f bands of La lay near a band edge, which this calculation doesn't tell.", "Within 0.3 eV of their top, the valence bands have maxima at a point near k = (0.1, 0, −0.08) (2 valleys). Here k is in the reciprocal axes of the conventional cell. Valleys with a barrier of under 15 meV between them count as one. Where two bands cross, the interpolation can make the crossing look like a valley.", "The sums count the calculated bands' states within 1.2 eV of the band edges, with BoltzTraP2's limit on the Fermi function's argument (fd._FD_XMAX) set to 60. For the second set, our script finds the mean squared velocity at each energy in bins of 0.005 meV, on up to eight randomly shifted k-meshes.", "BoltzTraP2 interpolated the bands from 585 k-points that symmetry leaves distinct, and misses further points near the edges by about 1 meV. The crystal's lattice planes lie up to 9.8 Å apart, so each k-point near a band edge was put on a line of 12 across the zone, at right angles to those planes. As a check, the sums were repeated with lines of half as many, and with a Fourier series that is smoother from one line to the next, and on a coarser mesh of the interpolated bands, each time with other random shifts. That changes the given tables of Seebeck coefficients and conductivities by 1% or less, with a coefficient's size taken as at least 86 μV/K and at most 500.", "If the real crystal has a gap, even HSE06 may leave it too narrow or closed, since the structure was relaxed without one, which can move the bonds that set it.", "The undoped values hang on the overlap, and the coefficient above all on the assumption that electrons and holes have the same relaxation time.", "The highest power factor is sought among the dopings of 10¹⁷ to 10²¹ per cm³ that give the coefficient the carriers' own sign, and leave the Fermi level within 0.5 eV of the overlap. At 900 K it is still rising at one of those limits. At 300, 600 and 900 K its coefficient is under 100 μV/K in size, so the carriers' own conduction of heat would leave a poor thermoelectric.", "The remaining notes are on the crystal's structure and ground state.", "The ground state's bands, in r²SCAN+rVV10, touch or overlap only slightly, and that functional can close a real gap."]}, "run_times": {"this_property": ["r²SCAN single point (12 atoms, 30 k-points): 16 s on 4 vCPUs (Intel Xeon).", "r²SCAN single point (12 atoms, 280 k-points): 10 s on 16 vCPUs (AMD EPYC).", "r²SCAN single point with band energies, 3 runs (12 atoms, 140 k-points): from 12 s (bands at 20 k-points) to 29 s (bands at 222 k-points) on 16 vCPUs (Intel Xeon), summing to 54 s.", "r²SCAN+SOC single point with band energies, 5 runs (12 atoms, 168 k-points): from 32 s (bands at 37 k-points) to 1.7 min (bands at 104 k-points) on 16 vCPUs, summing to 6.1 min.", "r²SCAN+SOC single point with band energies, 2 runs (12 atoms, 168 k-points, bands at 122 k-points): 91 s to 6.2 min each on 16 vCPUs (Intel Xeon).", "BoltzTraP2, band interpolation and Boltzmann transport, 4 runs (12 atoms, 12 bands): from 16 s to 58 s (both of those: 585 irreducible k-points) on 4 vCPUs, summing to 2.1 min.", "BoltzTraP2, band interpolation and search for valleys (12 atoms, 12 bands, 347 irreducible k-points): 8 s on 4 vCPUs (AMD EPYC).", "Together these used 4.1 vCPU-hours."]}}